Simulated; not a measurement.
{"formula": "TaCl3", "space_group": "C2/m", "property": "relaxed structure and ground state", "method": {"name": "MS2", "program": "VASP 6.6.1", "in_general": "The crystal is relaxed with density functional theory in VASP, a plane-wave PAW code, using MS2, a meta-GGA functional, with spin. DFT starts from a learned potential's guess (PET-MAD or PET-OMat) where that lies near the starting structure, and from the starting structure too where the guess goes far. A few collinear magnetic orders are tried wherever a moment survives, and the relaxation keeps the starting symmetry unless such an order lowers it. All this is at 0 K, for perfectly ordered crystals, without zero-point energy, spin–orbit coupling, a Hubbard U or long-range dispersion forces. VASP gives the energies, forces and stresses, and our own optimiser moves the atoms and the cell, with the stress corrected for the finite cutoff. In our tests, runs on one structure settled in states up to 0.17 eV per atom apart, and volumes were up to 8% too small.", "caveats": ["We have no measured structure of TaCl₃. This layered one is hypothetical, and may not be the solid that was measured."]}, "structure": {"cell": {"a": 6.191, "b": 9.818, "c": 6.803, "beta": 104.97}, "sites": [["Ta", "4g", 0, 0.1329, 0], ["Cl", "4i", 0.2432, 0, 0.2631], ["Cl", "8j", 0.2315, 0.3307, 0.2028]], "relaxed_in": "MS2", "starting_structure": "a calculated one from the Alexandria database", "before_relaxation": {"space_group": "C2/m", "cell": {"a": 6.27, "b": 9.908, "c": 7.111, "beta": 105.27}, "sites": [["Ta", "4g", 0, 0.1333, 0], ["Cl", "4i", 0.2424, 0, 0.2536], ["Cl", "8j", 0.2338, 0.3306, 0.1957]]}}, "values": {"volume_Å3_per_atom": 24.97, "density_g_per_cm3": 4.78, "formation_energy_eV_per_atom": -1.226, "band_gap_eV": 0.44, "least_direct_gap_eV": 0.46, "magnetic_order": "none"}, "notes_on_the_results": {"notes": ["Relaxed TaCl₃: space group C2/m, 8 atoms in the primitive cell, 24.97 Å³ per atom, 4.78 g/cm³", "Neighbours: Ta has 6 Cl (2 at 2.40, 2 at 2.45 and 2 at 2.59 Å) and 1 Ta at 2.61 Å [TaCl₆ octahedron, angles 80 to 114°]. Cl1 has 2 Ta at 2.40 Å (66° apart). Cl2 has 2 Ta at 2.45 and 2.59 Å (100° apart).", "The strongest bonds, judged by their lengths, form layers, and the shortest contact between those is Cl–Cl at 3.90 Å.", "DFT ends in this structure both from the starting structure and from a learned potential's guess.", "Formation energy: −1.226 eV per atom, from bcc Ta (space group Im-3m) and Cl₂ molecules.", "Magnetism: no moments. No lower state came from starting with parallel or opposed spins.", "Band gap (MS2): 0.44 eV, indirect, from the zone-boundary point k = (0, 1, 0) to a point near k = (0.2, 1, 0.3). The least direct gap is 0.46 eV, at the zone-boundary point k = (0, 1, 0). Here k is in the reciprocal axes of the conventional cell."]}, "run_times": {"this_calculation": ["The learned potential PET-MAD, first guess at the structure, which DFT may not use (8 atoms): 10 s on 4 vCPUs (AMD EPYC).", "VASP, MS2 single point, 6 runs (8 atoms): from 72 s (48 k-points, light settings) to 3.6 min (48 k-points, spin-polarised, light settings) on 4 vCPUs (AMD EPYC), summing to 16 min.", "The learned potential PET-OMat, finite-difference Hessian to precondition DFT's relaxation, 3 runs (8 atoms): 10 to 11 s each on 4 vCPUs (AMD EPYC), summing to 31 s.", "VASP, MS2 relaxation, 2 runs (8 atoms): 3.0 min (100 k-points, 3 steps) and 5.2 min (60 k-points, 7 steps) on 16 vCPUs (AMD EPYC).", "VASP, MS2 relaxation (8 atoms, 24 k-points, 5 steps): 7.7 min on 4 vCPUs (AMD EPYC).", "VASP, MS2 single point with band energies (8 atoms, 100 k-points, bands at 247 k-points): 7.7 min on 16 vCPUs (AMD EPYC).", "Together these used 5.9 vCPU-hours."]}}